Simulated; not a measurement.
{"formula": "Mg2MnO4", "space_group": "P4_122", "property": "a calculation that gave no result", "of": {"calculation": "magnetocrystalline anisotropy", "settings": {"functional": "r2SCAN", "self-consistent": false}}, "method": {"name": "magnetocrystalline anisotropy, for the crystal as relaxed in r²SCAN+U (U = 1.7 eV on Mn)", "program": "dft"}, "notes": ["The remaining notes are on the crystal's structure and ground state.", "In our tests on oxides, the gap in r²SCAN with a U missed measured ones by 0.5 eV on average, and was about as often too wide as too narrow.", "r²SCAN+U can choose the wrong magnetic order, or give one to a crystal that really has none."], "caution": "The crystal's structure or ground state is in some doubt; see the notes after the results.", "structure": {"cell": {"a": 5.904, "c": 8.231}, "sites": [["Mg", "4a", 0, 0.2527, 0], ["Mg", "4c", 0.2496, 0.2496, 0.375], ["Mn", "4b", 0.5, 0.2506, 0], ["O", "8d", 0.0334, 0.2684, 0.7495], ["O", "8d", 0.2657, 0.4827, 0.9817]], "relaxed_in": "r²SCAN+U (U = 1.7 eV on Mn)", "starting_structure": "a guess, made by putting other elements into another crystal's structure, and relaxing or resizing it with learned potentials"}, "ground_state": {"method": "r²SCAN+U", "program": "dft", "energy_above_hull_meV_per_atom": 0, "magnetic_order": "ferromagnetic", "kind_of_order_is_decided_in_this_method": false}, "notes_on_the_results": {"notes": ["The anisotropy is not settled, since the spins' response to spin–orbit coupling comes out unstable. An unstable response may be the method's fault, or the calculated collinear order may be no minimum.", "The remaining notes are on the crystal's structure and ground state.", "The magnetic order is undecided, since the lowest states are too close to rank with confidence.", "The gap depends on the order: in r²SCAN+U and on the same k-points, another state, with opposed spins and no net moment, has a gap that is 0.23 eV wider."]}, "run_times": {"this_calculation": ["r²SCAN single point with force-theorem magnetic anisotropy, stopped by an error, 3 runs (28 atoms, 32 k-points, spin-polarised): 49 to 69 s each on 16 vCPUs (AMD EPYC), summing to 3.1 min."]}}